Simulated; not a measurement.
{"title": "CF₃I breaking its C–I bond, on bare anatase TiO₂(101)", "sort": "an etchant's dissociation", "process": "chemical etching, by neutral molecules or atoms in a vacuum, with no ions, light or solvent", "equation": "the surface + CF₃I(g) → CF₃ (on 1 O and 1 Ti) + I (on 1 Ti)", "notation": "A star marks an atom that is bound to the rest of the solid, a dot a dangling bond, and (g) one molecule or atom in the gas.", "surface": "bare anatase TiO₂(101).", "molecules": ["CF₃I, trifluoroiodomethane"], "series": [{"series": "A molecule breaks one of its bonds on a bare surface (the surface: bare anatase TiO₂(101))", "what_changes": "the etchant", "here": "CF₃I"}, {"series": "A molecule breaks one of its bonds on a bare surface (the etchant: CF₃I)", "what_changes": "the surface and its site", "here": "bare anatase TiO₂(101)"}], "method": {"slab": "The slab was cut from the bulk crystal, with 4 corrugated layers, of which the lowest is held. Its back is bare and relaxed. For this record DFT relaxed all but the 36 held atoms of the slab's 144 (Ti₄₈O₉₆), in a periodic cell of 11.33 by 10.25 Å at 90° (1.16 nm²) that is 30 Å high. The cell's sides and the held atoms' places were set beforehand, with our DFT code, another plane-wave PAW code.", "dft": "Plane-wave PAW DFT in VASP 6.6.1, with a cutoff of 500 eV, the Γ point alone, Gaussian smearing of 0.01 eV and a dipole correction. Each gas is one molecule in a box, at the same cutoff. The PAW datasets are VASP's C_GW_new, F_GW_new, I, O_GW_new and Ti_sv_GW, whose projectors are applied in real space on slabs. Structures were converged on r²SCAN+rVV10's own forces, to 0.03 eV/Å unless a doubt says otherwise, by our optimiser, in which a learned potential only chooses the next point. Each energy is then a single point from a fresh start, with its total moment held at a whole number. Where a closed shell on a slab had orbitals that polarise easily, or a narrow gap, a start with opposed moments was tried too, and a triplet if that won, if the gap was narrow or, in r²SCAN+rVV10, if one atom had filled and empty levels close together. A molecule with a small gap was tried at other total moments. Other methods began from r²SCAN+rVV10's moments, and on a slab kept an open shell's total. The lowest state is given, and that search can miss a lower one. The values in HSE06-D3(BJ), rev-vdW-DF2 and RPBE are such single points on r²SCAN+rVV10's structures, and not those methods' own minima or saddles. RPBE has no dispersion term, so can put a state that dispersion binds, as it does a large adsorbed molecule, far too high. Short launches in RPBE start each run, seed its spins, and print the charges of r²SCAN+rVV10's orbitals, which they then hold still. Their energies and forces, of which VASP can warn, aren't used. HSE06's exact exchange is on VASP's coarser grid (PRECFOCK = Fast), which by an estimate puts about 1% of such cases off by 0.02 to 0.05 eV, or over 10% of a small value.", "search": "Paths were searched with the potential PET-MAD (PET-MAD-S 1.6, learned from r²SCAN without spin), with D3(BJ) added. From 2 choices of reacting atoms it relaxed 97 poses with the bonds half made, tried to climb from 6 of them to saddles, and drove the bonds from 10 other starts, and found 16 paths, repeats included. 5 of the lowest paths were then tried in DFT. The record gives one that runs downhill from the gas if there is one, and otherwise the lowest, preferring those without side reactions. Each saddle has a negative curvature in DFT, and was followed down on both sides. A lower path, or another reaction altogether, may exist. Any barrier between the gas and the path's start wasn't searched for in DFT. Beside those counts, a second search from 22 new starts, with another learned potential, offered DFT two further paths. The path that is given came from it. The lowest product was sought from poses of the whole gas, and then by 213 relaxations in another learned potential, with the fragments set down at random sites or as in like cases' products. DFT relaxed 4 of the forms that those searches gave. The times that are listed leave out those searches' runs on the potentials.", "zero_point_terms": "They are harmonic, from the vibrations of 12 atoms at and around the reacting bonds, with all the others held. DFT's are from central differences of 0.03 Å, which soften the turning of an X–H, so that a free H₂'s or HF's reads up to about 200i cm⁻¹. "}, "known_errors": ["This sort of step hasn't been checked against measurements. Where 17 saddles from the same search were set against experiments, mostly for small molecules on silicon and metals, r²SCAN+rVV10's energy from the gas was off by 0.38 eV on average (70% of their mean size), and too low in 16. These checks, and any counts of repeated searches, are from calculations in our DFT code, another code. The quickest 26 of 28 steps that were searched afresh in both codes had the same sort of outcome, though in one a search found only a part of the path. Their r²SCAN+rVV10 barriers and other energies differed by a mean 0.018 eV (under 2%), and by at most 0.05 eV but for two reaction energies (0.13 and 0.28 eV), whose searches probably found different products. The other 2 weren't compared.", "In a random 44 steps with a whole barrier, a harder search from another seed moved that by a mean 0.04 eV (3%), and lowered no highest saddle by over 0.05 eV, but in two it found only a barrier 0.3 or 0.5 eV (5 or 48%) higher. Of eight with a partial or stray path, it lowered one by 1.05 eV (75% of those barriers' mean). Of 11 with no barrier, it gave a saddle in one. ", "Energies are electronic ones, extrapolated to no smearing, with no zero-point, thermal or entropy terms and no spin–orbit coupling. They hold for this slab and coverage, and the slab's size wasn't varied for this case.", "The usual search tries only some starts, at nearby pairs of sites, so for a dissociation it can miss a much easier route, such as an attack from another side or by a farther atom."], "reacting_bonds": {"mechanism_searched": "One C–I bond parts. The halves were drawn towards open atoms of the surface, but are free to end anywhere, or to part further.", "site_and_mechanism": "with I drawn to Ti and C to O", "bonds_to_break": ["I149–C145"], "pairs_that_the_search_drew_together": ["Ti133–I149", "O139–C145"]}, "outcome": "One saddle was found on the path.", "values": [{"quantity": "barrier", "definition": "The energy of the saddle less that of the adsorbed complex. The path itself starts 0.03 eV above the latter, and no barrier between those two was calculated.", "eV": {"r²SCAN+rVV10": 2.15, "HSE06-D3(BJ)": 2.37, "rev-vdW-DF2": 2.06, "RPBE": 2.26}, "agreement": "The slab's 3 methods with dispersion span 0.31 eV, or 14% of r²SCAN+rVV10's value.", "zero_point_term_to_add_eV": {"r²SCAN+rVV10": -0.04}}, {"quantity": "saddle's energy from the gas", "definition": "The energy of the saddle less that of the reactants apart. It's negative where the saddle lies below the gas's level.", "eV": {"r²SCAN+rVV10": 1.58, "HSE06-D3(BJ)": 1.74, "rev-vdW-DF2": 1.6, "RPBE": 2.51}, "agreement": "The slab's 3 methods with dispersion agree on the sign, and span 0.16 eV, or 10% of r²SCAN+rVV10's value. RPBE, without dispersion, has the same sign as r²SCAN+rVV10.", "zero_point_term_to_add_eV": {"r²SCAN+rVV10": -0.02}}, {"quantity": "reverse barrier", "definition": "The energy of the saddle less that of the path's end.", "eV": {"r²SCAN+rVV10": 2.99, "HSE06-D3(BJ)": 3.16, "rev-vdW-DF2": 2.69, "RPBE": 2.55}, "agreement": "The slab's 3 methods with dispersion span 0.47 eV, or 16% of r²SCAN+rVV10's value.", "zero_point_term_to_add_eV": {"r²SCAN+rVV10": -0.06}}, {"quantity": "largest rise", "definition": "Each method's own largest rise from one state to a later one, between the reactants and the products, among the states that it calculated. In r²SCAN+rVV10 it's from the adsorbed complex to the saddle.", "eV": {"r²SCAN+rVV10": 2.15, "HSE06-D3(BJ)": 2.37, "rev-vdW-DF2": 2.06, "RPBE": 2.51}, "agreement": "The slab's 3 methods with dispersion span 0.31 eV, or 14% of r²SCAN+rVV10's value.", "zero_point_term_to_add_eV": {"r²SCAN+rVV10": -0.04}}, {"quantity": "adsorption energy", "definition": "The energy of the adsorbed complex less that of the reactants apart. It's negative where the gas binds, before it reacts. Only places near the reacting sites were searched.", "eV": {"r²SCAN+rVV10": -0.56, "HSE06-D3(BJ)": -0.63, "rev-vdW-DF2": -0.46, "RPBE": 0.24}, "agreement": "The slab's 3 methods with dispersion agree on the sign, and span 0.17 eV, or 30% of r²SCAN+rVV10's value. RPBE, without dispersion, has the opposite sign to r²SCAN+rVV10.", "zero_point_term_to_add_eV": {"r²SCAN+rVV10": 0.02}}, {"quantity": "reaction energy", "definition": "The energy of the path's end less that of the reactants apart. It's negative where the step releases energy. The product is the minimum in which this path ends, and may not be the lowest.", "eV": {"r²SCAN+rVV10": -1.41, "HSE06-D3(BJ)": -1.42, "rev-vdW-DF2": -1.09, "RPBE": -0.05}, "agreement": "The slab's 3 methods with dispersion agree on the sign, and span 0.33 eV, or 23% of r²SCAN+rVV10's value. RPBE, without dispersion, has the same sign as r²SCAN+rVV10.", "zero_point_term_to_add_eV": {"r²SCAN+rVV10": 0.04}}], "rate_constants": {"about": "log₁₀ of rates in s⁻¹ over one saddle at one site, by harmonic transition-state theory. Each takes its method's energies, and r²SCAN+rVV10's quantum vibrations of the atoms that the zero-point terms cover, with those under 50 cm⁻¹ raised to that. The spread is that of the methods with dispersion. It isn't the whole error, since tunnelling, other paths, anharmonic motion and the other atoms' entropy are left out. None is given where a barrier is too low for the theory, or from a molecule that the method binds by under 3kT. They haven't been checked against measurements, and aren't rates of growth or etching.", "tables": [{"of": "From the gas over the saddle. It's for a free site and an ideal gas at 1 Torr, and holds while adsorbed molecules mostly desorb again. None is given where they would mostly fill the site.", "rates": [{"celsius": 25, "log10_per_second": {"r²SCAN+rVV10": -26.1, "HSE06-D3(BJ)": -28.7, "rev-vdW-DF2": -26.4, "RPBE": -41.7}, "spread_in_decades": 2.6}, {"celsius": 250, "log10_per_second": {"r²SCAN+rVV10": -14.2, "HSE06-D3(BJ)": -15.7, "rev-vdW-DF2": -14.4, "RPBE": -23.1}, "spread_in_decades": 1.5}, {"celsius": 600, "log10_per_second": {"r²SCAN+rVV10": -7.7, "HSE06-D3(BJ)": -8.6, "rev-vdW-DF2": -7.8, "RPBE": -13.0}, "spread_in_decades": 0.9}]}, {"of": "From the adsorbed complex over the saddle. The molecule can desorb instead, so this doesn't rank gases by how readily they react.", "rates": [{"celsius": 25, "log10_per_second": {"r²SCAN+rVV10": -22.9, "HSE06-D3(BJ)": -26.6, "rev-vdW-DF2": -21.4, "RPBE": null}, "spread_in_decades": 5.2}, {"celsius": 250, "log10_per_second": {"r²SCAN+rVV10": -7.4, "HSE06-D3(BJ)": -9.5, "rev-vdW-DF2": -6.6, "RPBE": null}, "spread_in_decades": 2.9}, {"celsius": 600, "log10_per_second": {"r²SCAN+rVV10": 0.8, "HSE06-D3(BJ)": -0.4, "rev-vdW-DF2": 1.4, "RPBE": null}, "spread_in_decades": 1.8}]}, {"of": "Backwards from the path's end over the saddle.", "rates": [{"celsius": 25, "log10_per_second": {"r²SCAN+rVV10": -36.5, "HSE06-D3(BJ)": -39.4, "rev-vdW-DF2": -31.5, "RPBE": -29.1}, "spread_in_decades": 7.9}, {"celsius": 250, "log10_per_second": {"r²SCAN+rVV10": -15.0, "HSE06-D3(BJ)": -16.6, "rev-vdW-DF2": -12.1, "RPBE": -10.8}, "spread_in_decades": 4.5}, {"celsius": 600, "log10_per_second": {"r²SCAN+rVV10": -3.5, "HSE06-D3(BJ)": -4.5, "rev-vdW-DF2": -1.8, "RPBE": -1.0}, "spread_in_decades": 2.7}]}]}, "notes": ["A separate search over sites and conformers found no product of this equation alone that lies more than 0.05 eV below this path's."], "states": {"about": "All of these are r²SCAN+rVV10's, unless a key names another method. An atom's number is its place in the cell, and a bonded neighbour is any atom within about 1.3 times the sum of the covalent radii, which at a saddle can be a mere contact. Energies count from the surface before the step, with any arriving gas far away. An imaginary wavenumber is from DFT's curvature along a direction that the optimiser's model gave, so its size is roughly a lower limit. A slab's gap and edges are those of the whole thin slab at its k-points, surface states and underside included, so they aren't the material's own. Where a molecule has no bound empty level, its LUMO is a state of its box. The dipole is the whole cell's, and is positive where its positive end is on top. Bader's charges are from VASP's smooth valence density, in basins that critic2 found, and in tests lay up to 0.23 e from those of our DFT code (about 6% of Si's, and 10% of H's). ", "in_order": [{"state": "the surface before the step", "is": "a minimum", "bonded_neighbours_Å": {"Ti133": "O109 1.77, O139 1.82, O128 1.97, O127 1.97, O123 2.03", "O139": "Ti133 1.82, Ti115 1.83"}, "bader_charges_e": {"Ti133": 2.27, "O139": -1.03}, "gap_eV": {"r²SCAN+rVV10": 2.89, "HSE06-D3(BJ)": 4.04}, "band_edges_from_the_vacuum_eV": {"r²SCAN+rVV10": {"highest_filled": -7.85, "lowest_empty": -4.97}, "HSE06-D3(BJ)": {"highest_filled": -8.58, "lowest_empty": -4.54}}, "dipole_e_Å": 0.0}, {"state": "the arriving gas", "is": "a molecule of CIF₃", "lengths_Å": {"I149–C145": 2.16}, "bonded_neighbours_Å": {"C145": "F147 1.33, F148 1.33, F146 1.33, I149 2.16", "I149": "C145 2.16"}, "bader_charges_e": {"C145": 1.85, "I149": 0.13}, "homo_lumo_gap_eV": {"r²SCAN+rVV10": 4.69, "HSE06-D3(BJ)": 5.58}}, {"state": "the adsorbed complex", "is": "a minimum off the path, the lowest that was found with the gas whole, which may lie at another site", "energy_eV": -0.56, "lengths_Å": {"I149–C145": 2.17, "I149–Ti133": 3.27, "F148–Ti136": 3.05}, "bonded_neighbours_Å": {"Ti133": "O109 1.79, O139 1.83, O127 1.96, O128 1.97, O123 2.04, I149 3.27", "Ti136": "O112 1.77, O142 1.82, O127 1.96, O130 1.97, O126 2.03", "C145": "F147 1.32, F146 1.33, F148 1.34, I149 2.17", "F148": "C145 1.34", "I149": "C145 2.17, Ti133 3.27"}, "bader_charges_e": {"Ti133": 2.27, "Ti136": 2.28, "C145": 1.86, "F148": -0.67, "I149": 0.16, "sum over the atoms from the gas": 0.05}, "gap_eV": {"r²SCAN+rVV10": 2.77, "HSE06-D3(BJ)": 3.74}, "dipole_e_Å": 0.17}, {"state": "the path's start", "is": "a minimum", "energy_eV": -0.53, "lengths_Å": {"I149–C145": 2.17, "Ti133–I149": 3.25, "O139–C145": 3.3}}, {"state": "the saddle", "is": "a saddle", "energy_eV": 1.58, "lengths_Å": {"I149–C145": 2.98, "Ti133–I149": 2.83, "O139–C145": 2.01}, "imaginary_wavenumber_per_cm": 311, "bonded_neighbours_Å": {"Ti133": "O109 1.85, O139 1.94, O123 1.96, O127 1.97, O128 1.97, I149 2.83", "O139": "Ti115 1.89, Ti133 1.94", "C145": "F148 1.30, F147 1.31, F146 1.32", "I149": "Ti133 2.83"}, "bader_charges_e": {"Ti133": 2.28, "O139": -1.02, "C145": 2.22, "I149": -0.33, "sum over the atoms from the gas": -0.05}, "gap_eV": {"r²SCAN+rVV10": 1.33, "HSE06-D3(BJ)": 2.06}, "dipole_e_Å": -0.02}, {"state": "the path's end", "is": "a minimum", "energy_eV": -1.41, "lengths_Å": {"I149–C145": 3.67, "Ti133–I149": 2.65, "O139–C145": 1.32}, "bonded_neighbours_Å": {"Ti133": "O123 1.88, O127 1.94, O109 1.99, O128 1.99, O139 2.25, I149 2.65", "O139": "C145 1.32, Ti115 2.07, Ti133 2.25", "C145": "O139 1.32, F146 1.32, F147 1.34, F148 1.42", "I149": "Ti133 2.65"}, "bader_charges_e": {"Ti133": 2.22, "O139": -1.29, "C145": 2.51, "I149": -0.41, "sum over the atoms from the gas": 0.11}, "gap_eV": {"r²SCAN+rVV10": 1.2, "HSE06-D3(BJ)": 1.97}, "dipole_e_Å": -0.4, "other_bonds_since_the_reactants": "Ti138–F148 formed, and Ti133–O139 parted"}]}, "structures": {"about": "Positions in Å of the reacting groups and the atoms that hold them, with the vacuum along +z. The minima and saddles are r²SCAN+rVV10's. The slab is periodic in its plane, so two bonded atoms may be printed a cell apart.", "the path's start": "O109 1.89 1.97 16.46; Ti115 1.89 3.80 17.40; O123 1.89 -0.92 17.37; O127 -0.02 0.53 18.10; O128 3.79 0.53 18.13; Ti133 1.89 1.02 17.97; Ti138 0.00 6.16 17.93; O139 1.88 2.64 18.82; C145 2.41 1.56 21.90; F146 2.66 1.33 23.19; F147 3.51 2.02 21.32; F148 1.46 2.48 21.81; I149 1.77 -0.28 20.95", "the saddle": "O109 1.88 2.01 16.52; Ti115 1.89 3.84 17.35; O123 1.88 -0.89 17.40; O127 -0.04 0.55 18.06; O128 3.81 0.55 18.07; Ti133 1.88 0.96 18.05; Ti138 -0.01 6.18 17.93; O139 1.90 2.71 18.87; C145 1.98 3.37 20.77; F146 2.07 3.09 22.05; F147 3.06 4.04 20.44; F148 0.85 3.99 20.57; I149 1.85 0.40 20.82", "the path's end": "O109 1.90 2.11 16.64; Ti115 1.88 3.94 17.20; O123 1.88 -0.80 17.40; O127 -0.05 0.58 18.13; O128 3.82 0.61 18.04; Ti133 1.86 0.89 18.21; Ti138 0.00 6.19 18.00; O139 1.53 2.97 19.00; C145 1.19 3.58 20.11; F146 0.52 2.82 20.97; F147 2.24 4.12 20.75; F148 0.32 4.67 19.89; I149 2.10 0.08 20.73"}, "run_times": ["search for the step's paths with the learned potential PET-MAD and D3(BJ) (149 atoms): 2,639 s on 16 vCPUs (AMD EPYC).", "starts for a second search with the learned potential PET-MAD and D3(BJ) (149 atoms): 745 s on 8 vCPUs (AMD EPYC).", "searches for saddles and their ends with a learned potential, and not DFT (149 atoms): 73 s on one shared H100.", "single points on a second search's paths with the learned potential PET-MAD and D3(BJ) (149 atoms): 184 s on 4 vCPUs (AMD EPYC).", "r²SCAN+rVV10 relaxation in VASP, with the learned potential PET-MAD choosing the steps, 8 runs (144 to 149 atoms): 643 to 3,418 s each on 32 vCPUs (AMD EPYC, Intel Xeon).", "r²SCAN+rVV10 single point in VASP, after a rough start in RPBE, 11 runs (144 to 149 atoms): 359 to 11,765 s each on 32 vCPUs (AMD EPYC, Intel Xeon).", "r²SCAN+rVV10 relaxation of a molecule in VASP, with the learned potential PET-MAD choosing the steps (5 atoms): 181 s on 8 vCPUs (AMD EPYC).", "r²SCAN+rVV10 single point of a molecule in VASP, after a rough start in RPBE (5 atoms): 87 s on 8 vCPUs (Intel Xeon).", "r²SCAN+rVV10 search for saddles and their ends in VASP, with the learned potential PET-MAD choosing the steps (149 atoms): 43,267 s on 32 vCPUs (AMD EPYC).", "rev-vdW-DF2 single point of a molecule in VASP, after a rough start in RPBE (5 atoms): 42 s on 8 vCPUs (AMD EPYC).", "RPBE single point of a molecule in VASP, after a rough start in RPBE (5 atoms): 22 s on 8 vCPUs (AMD EPYC).", "HSE06-D3(BJ) single point of a molecule in VASP, after a rough start in RPBE (5 atoms): 36 s on 8 vCPUs (AMD EPYC).", "rev-vdW-DF2 single point in VASP, after a rough start in RPBE, 4 runs (144 to 149 atoms): 518 to 1,517 s each on 16 vCPUs (AMD EPYC).", "RPBE single point in VASP, after a rough start in RPBE, 4 runs (144 to 149 atoms): 531 to 1,332 s each on 16 vCPUs (AMD EPYC, Intel Xeon).", "HSE06-D3(BJ) single point in VASP, after a rough start in RPBE, 4 runs (144 to 149 atoms): 2,000 to 25,713 s each on 32 vCPUs (AMD EPYC, Intel Xeon).", "r²SCAN+rVV10 force constants by finite differences in VASP, 4 runs (144 to 149 atoms): 7,335 to 14,574 s each on 32 vCPUs (AMD EPYC).", "r²SCAN+rVV10 force constants by finite differences in VASP (5 atoms): 777 s on 8 vCPUs (AMD EPYC)."]}